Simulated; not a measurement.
{"formula": "SrZnSi", "space_group": "P6_3/mmc", "property": "plasma frequency and Fermi velocity", "method": {"name": "r²SCAN", "program": "The DFT code and BoltzTraP2 26.3.1", "known_error": "In our tests on 28 metals, its plasma frequencies missed the measured ones by 13% in the median and were mostly too high, most of all in the magnets Fe and FeSn, at 1.7 and 2.6 times the measured."}, "notes": ["BoltzTraP2 interpolated the bands from 312 irreducible k-points. The sums over the Fermi surface are at 300 K, without spin–orbit coupling. The plasma frequency is Drude's, unscreened. All electrons are taken to have one mean free path λ, which isn't calculated. Correlations that make electrons heavier are left out."], "caution": "The crystal's structure or ground state is in some doubt; see the notes after the results.", "structure": {"cell": {"a": 4.274, "c": 9.037}, "sites": [["Sr", "2a", 0, 0, 0], ["Zn", "2c", "1/3", "2/3", 0.25], ["Si", "2d", "1/3", "2/3", 0.75]], "relaxed_in": "r²SCAN", "starting_structure": "a calculated one from the Materials Project"}, "values": {"plasma_frequency_eV": 1.75, "rms_fermi_velocity_1e5_m_per_s": 3.96, "resistivity_times_mean_free_path_1e-16_ohm_m2": 73.7, "lowest_plasma_frequency_eV": 0.93, "highest_plasma_frequency_eV": 2.04, "resistivity_times_mean_free_path_along_best_axis_1e-16_ohm_m2": 56.8, "resistivity_times_mean_free_path_along_worst_axis_1e-16_ohm_m2": 182}, "ground_state": {"method": "r²SCAN", "program": "dft", "energy_above_hull_meV_per_atom": 0, "magnetic_order": "none"}, "notes_on_the_results": {"notes": ["The plasma frequency is 2.04 eV in the ab plane and 0.93 along c, with a root mean square of 1.75.", "The resistivity times λ is 56.8 × 10⁻¹⁶ Ω m² in the ab plane and 182 along c, with a harmonic mean of 73.7.", "The remaining notes are on the crystal's structure and ground state.", "Learned potentials relaxed some other structures of this formula and put them higher, and DFT didn't calculate them, so one may still be lower."]}, "run_times": {"this_property": ["r²SCAN single point with band energies, 2 runs (6 atoms, 405 k-points): 9 s (bands at 48 k-points) and 14 s (bands at 135 k-points) on 4 vCPUs (Intel Xeon).", "r²SCAN single point with band energies, 3 runs (6 atoms, 405 k-points): from 4 s (bands at 320 k-points) to 10 s (bands at 312 k-points) on 16 vCPUs (AMD EPYC), summing to 23 s.", "BoltzTraP2, band interpolation and Boltzmann transport, 3 runs (6 atoms, 6 bands): from 3 s (48 irreducible k-points) to 6 s (312 irreducible k-points) on 4 vCPUs (Intel Xeon), summing to 13 s.", "Together these used 8.5 vCPU-minutes."]}}